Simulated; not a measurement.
{"material": "amorphous SiO₂/largely crystalline HfO₂ with an oxide layer of 75% Sc and 25% La", "family": "dipole layers between amorphous silica and largely crystalline hafnia", "design": {"dopant": "La", "codopant": "Sc", "share": 75}, "added_cations_1e14_per_cm2": {"La": 1.81, "Sc": 5.44}, "method": "Learned potentials made this structure. NEP89 quenched the two films, and PET-MAD relaxed them, and then, with every mass set to 25 u, melted the middle of the stack at 5000 K, held it at 3200 K for 4.5 ps, cooled it to 1400 K in 9 ps and then to 100 K, and relaxed it. r²SCAN at 500 eV (PAW, Γ point, dipole correction) then relaxed it for up to 12 steps, towards 0.12 eV/Å. Atoms tagged 0 stayed where the potentials put them, and those tagged 2 moved as one body. The undoped stacks' and crystalline oxides' values were calculated beforehand in the DFT code, with the same PAW files. A threshold shift is the vacuum step of a blank, which is the same stack with a layer of HfO₂, less this stack's.", "check_against_measurements": "This method missed its check: for six elements, differences between mean shifts were 0.32 V off, where 0.25 was allowed and predicting no change gives 0.44. That supports a large change's direction, and not its size. The other quantities are unchecked. Measured with Sc alone, in other stacks: −0.05 V for a whole film of its oxide, with fixed charge taken out (Adachi et al., ECS Transactions 11(4), 157, 2007).", "limits": "There is no silicon channel, gate metal or fixed charge, and the layer was put at the interface by hand. The potentials have no explicit long-range electrostatics. PET-MAD's energies favour large dipoles more than r²SCAN's do, so it probably exaggerates differences between layers. The slab's free faces can set its gap. The melt's height is fixed by an assumed volume for each oxide, which the added thickness mostly repeats.", "note": "This is one small glass. Its step scatters from glass to glass by 0.6 to 1.2 V, depending on the layer, so only the mean of many is a prediction. A state's shares are as the DFT code divides it among the atoms, and another division would give other shares.", "zero_of_the_shifts": "The blank only adds HfO₂ to HfO₂, which should shift nothing, yet its vacuum step lies 0.26 ± 0.05 V from that of the stack with no layer, for an unknown cause. So the zero of these shifts is unsure by about that much, and those from the blank were mostly more negative than the measured ones.", "threshold_shift_of_all_cells_V": {"mean": -0.344, "standard_error": 0.061, "cells": 128, "mean_from_the_stack_with_no_layer": -0.079}, "r2SCAN": {"vacuum_step_hafnia_less_silica_eV": -1.699, "slab_gap_eV": 4.435, "highest_filled_state_shares": {"O": 0.96, "Si": 0.0, "Hf": 0.04, "La": 0.0, "Sc": 0.0}, "lowest_empty_state_shares": {"O": 0.31, "Si": 0.01, "Hf": 0.25, "La": 0.02, "Sc": 0.4}, "threshold_shift_V": -0.245, "largest_force_left_eV_per_angstrom": 0.085, "dopants": {"La": {"effective_coordination_number": 5.87, "oxygen_bond_angstrom": 2.469, "share_of_its_oxygens_on_Si": 1.0, "share_of_its_oxygens_on_Hf": 0.21}, "Sc": {"effective_coordination_number": 5.24, "oxygen_bond_angstrom": 2.095, "share_of_its_oxygens_on_Si": 0.41, "share_of_its_oxygens_on_Hf": 0.63}}, "Si_O_Si_bridges": 39, "oxygens_on_one_Si": 18, "O_O_bonds": 0}, "structure_from_the_learned_potentials": {"cell_angstrom": [10.5, 10.5, 29.0], "elements": "O O O O O Si Si O Si Si Si Si O O O O O O Si O O O Si O Si Si O Si Si O O O O O O Si O O O O Si O O O O Si Si Si O O O Si Si Si O O O O O O O Si O O O Si O O Si Si O O Hf Hf O Hf Hf O Hf O O O O O Hf O O O O Hf O O Hf Hf Hf Hf Hf O Hf O O Hf Hf O O O O O O O O Hf O O Hf O Hf O O O O O Hf O O Hf O O O O O Hf O O O O Hf O Hf O O O Hf O O O La O O La O O O Sc O O O Sc Sc Sc O O Sc Sc", "tags": "11100010101011010011110001001100010111001110101101010011110111000111000021212112221112111112212111112221211122222222222121111112212221112112122211111111111111111111", "positions_angstrom": [[7.344, 0.713, 9.719], [1.304, 7.801, 9.782], [10.072, 9.438, 13.303], [3.056, 2.138, 5.29], [9.836, 2.84, 7.582], [6.588, 8.017, 8.539], [9.722, 9.204, 14.959], [6.633, 6.939, 7.335], [2.801, 8.229, 9.35], [5.746, 5.693, 6.847], [8.149, 3.894, 11.556], [9.728, 3.36, 6.028], [9.255, 9.748, 10.626], [3.672, 1.462, 17.398], [7.892, 8.933, 8.384], [1.432, 2.906, 11.694], [4.562, 0.267, 6.457], [6.863, 2.815, 7.522], [6.568, 6.538, 11.348], [6.869, 3.463, 14.735], [10.008, 6.351, 10.968], [6.516, 7.39, 9.995], [1.737, 2.535, 6.123], [1.404, 1.349, 7.199], [3.181, 6.99, 6.702], [0.775, 6.258, 9.995], [0.522, 5.616, 8.531], [4.098, 9.515, 7.323], [9.223, 10.338, 12.172], [4.628, 8.748, 13.145], [2.936, 9.624, 8.475], [5.341, 8.984, 8.213], [10.031, 4.957, 6.153], [8.288, 5.714, 15.156], [1.696, 6.51, 6.301], [0.089, 2.321, 11.058], [3.676, 8.308, 10.7], [2.647, 7.03, 12.883], [3.284, 7.019, 8.337], [5.412, 4.876, 8.208], [3.495, 1.86, 15.838], [0.533, 1.624, 9.688], [8.672, 4.382, 13.023], [1.871, 3.975, 6.892], [7.211, 5.082, 11.007], [6.883, 3.196, 5.928], [1.959, 4.394, 12.044], [8.298, 4.175, 14.609], [3.531, 8.483, 6.201], [5.755, 5.78, 16.612], [0.426, 2.668, 5.167], [3.934, 7.634, 12.153], [5.512, 3.273, 8.322], [0.095, 1.511, 8.155], [1.036, 5.01, 13.25], [7.422, 7.325, 12.488], [9.456, 3.456, 10.723], [0.257, 7.994, 15.355], [6.562, 4.777, 5.798], [5.302, 0.887, 11.64], [9.95, 1.28, 12.111], [8.515, 10.179, 9.207], [9.449, 0.382, 8.057], [4.343, 6.039, 6.122], [8.344, 2.953, 5.32], [6.358, 1.562, 10.671], [5.56, 2.705, 9.81], [5.054, 6.43, 11.923], [0.892, 5.282, 6.993], [4.426, 1.811, 6.08], [4.299, 2.592, 7.504], [5.72, 2.302, 5.232], [7.387, 1.877, 23.403], [0.431, 2.935, 19.62], [2.134, 0.733, 23.822], [0.211, 8.378, 19.739], [3.886, 1.883, 23.402], [5.764, 9.623, 20.194], [9.269, 0.463, 17.906], [2.131, 5.987, 23.83], [0.384, 3.136, 21.823], [9.134, 8.426, 23.771], [9.062, 7.084, 20.093], [9.135, 9.633, 20.165], [3.742, 2.913, 19.72], [5.639, 0.733, 23.825], [4.056, 0.69, 14.828], [4.422, 3.158, 15.452], [2.131, 1.645, 19.663], [7.282, 3.051, 19.602], [7.974, 7.289, 17.825], [0.382, 5.662, 22.015], [3.882, 7.137, 23.4], [4.059, 8.395, 19.701], [9.135, 9.794, 22.293], [0.644, 3.466, 16.326], [7.464, 8.444, 19.646], [5.554, 4.429, 20.19], [9.164, 5.686, 18.677], [6.852, 2.087, 17.679], [9.132, 5.985, 23.833], [0.384, 1.88, 23.403], [5.636, 9.798, 22.297], [5.529, 1.856, 19.863], [5.634, 5.989, 23.829], [7.388, 4.602, 18.246], [5.866, 8.594, 15.463], [2.114, 4.165, 20.164], [7.387, 0.412, 22.005], [5.634, 3.175, 23.777], [9.135, 3.171, 23.785], [2.133, 9.8, 22.293], [2.131, 8.428, 23.766], [0.383, 8.388, 21.813], [7.385, 7.134, 23.402], [0.383, 0.415, 22.007], [9.134, 4.544, 22.31], [7.394, 3.134, 21.824], [5.63, 8.429, 23.772], [1.484, 5.323, 15.953], [3.885, 8.389, 21.814], [8.303, 8.38, 14.782], [1.734, 7.354, 16.706], [0.413, 6.965, 18.285], [5.803, 7.196, 19.616], [7.139, 7.146, 16.075], [0.08, 4.299, 18.113], [7.389, 8.384, 21.815], [3.883, 5.661, 22.017], [9.132, 4.317, 20.2], [3.888, 0.415, 22.009], [5.634, 4.549, 22.307], [2.136, 3.174, 23.777], [0.452, 1.844, 17.683], [7.477, 9.936, 18.173], [2.362, 9.264, 16.536], [0.382, 7.136, 23.399], [3.316, 7.121, 15.458], [5.063, 5.674, 18.527], [9.133, 0.728, 23.823], [3.423, 6.887, 18.445], [7.386, 5.661, 22.016], [2.131, 4.547, 22.306], [3.886, 3.137, 21.82], [9.022, 1.883, 19.415], [3.401, 4.197, 12.802], [9.893, 6.732, 13.131], [4.111, 9.742, 18.314], [7.727, 10.4, 12.744], [5.025, 2.494, 13.238], [4.319, 3.894, 18.036], [0.28, 9.75, 18.253], [2.003, 2.336, 15.442], [6.024, 3.592, 16.63], [2.128, 9.195, 20.046], [9.463, 3.366, 15.353], [9.513, 10.47, 15.907], [3.918, 9.06, 15.163], [2.206, 0.134, 18.167], [5.703, 0.476, 18.451], [7.192, 2.586, 11.728], [1.925, 5.3, 10.699], [6.662, 8.942, 13.491], [2.763, 5.568, 14.328]]}, "structure_after_r2SCAN": {"cell_angstrom": [10.5, 10.5, 29.0], "elements": "O O O O O Si Si O Si Si Si Si O O O O O O Si O O O Si O Si Si O Si Si O O O O O O Si O O O O Si O O O O Si Si Si O O O Si Si Si O O O O O O O Si O O O Si O O Si Si O O Hf Hf O Hf Hf O Hf O O O O O Hf O O O O Hf O O Hf Hf Hf Hf Hf O Hf O O Hf Hf O O O O O O O O Hf O O Hf O Hf O O O O O Hf O O Hf O O O O O Hf O O O O Hf O Hf O O O Hf O O O La O O La O O O Sc O O O Sc Sc Sc O O Sc Sc", "tags": "11100010101011010011110001001100010111001110101101010011110111000111000021212112221112111112212111112221211122222222222121111112212221112112122211111111111111111111", "positions_angstrom": [[7.358, 0.718, 9.708], [1.298, 7.82, 9.765], [10.142, 9.521, 13.264], [3.056, 2.138, 5.29], [9.836, 2.84, 7.582], [6.588, 8.017, 8.539], [9.773, 9.299, 14.914], [6.633, 6.939, 7.335], [2.799, 8.234, 9.344], [5.746, 5.693, 6.847], [8.189, 3.946, 11.514], [9.728, 3.36, 6.028], [9.292, 9.774, 10.609], [3.724, 1.613, 17.356], [7.892, 8.933, 8.384], [1.445, 2.959, 11.689], [4.562, 0.267, 6.457], [6.863, 2.815, 7.522], [6.571, 6.573, 11.358], [6.899, 3.572, 14.667], [9.993, 6.385, 10.946], [6.51, 7.408, 9.998], [1.737, 2.535, 6.123], [1.404, 1.349, 7.199], [3.181, 6.99, 6.702], [0.763, 6.284, 9.981], [0.522, 5.616, 8.531], [4.098, 9.515, 7.323], [9.27, 10.397, 12.14], [4.645, 8.809, 13.12], [2.936, 9.624, 8.475], [5.341, 8.984, 8.213], [10.031, 4.957, 6.153], [8.363, 5.783, 15.105], [1.696, 6.51, 6.301], [0.112, 2.38, 11.026], [3.683, 8.336, 10.684], [2.648, 7.098, 12.87], [3.284, 7.019, 8.337], [5.412, 4.876, 8.208], [3.538, 1.983, 15.791], [0.56, 1.652, 9.675], [8.738, 4.431, 12.97], [1.871, 3.975, 6.892], [7.208, 5.118, 11.008], [6.883, 3.196, 5.928], [1.963, 4.447, 12.044], [8.347, 4.245, 14.547], [3.531, 8.483, 6.201], [5.793, 5.903, 16.51], [0.426, 2.668, 5.167], [3.942, 7.689, 12.146], [5.512, 3.273, 8.322], [0.095, 1.511, 8.155], [1.065, 5.061, 13.265], [7.429, 7.369, 12.485], [9.488, 3.514, 10.664], [0.294, 8.085, 15.328], [6.562, 4.777, 5.798], [5.358, 0.923, 11.653], [9.963, 1.351, 12.078], [8.522, 10.178, 9.201], [9.449, 0.382, 8.057], [4.343, 6.039, 6.122], [8.344, 2.953, 5.32], [6.404, 1.587, 10.664], [5.577, 2.712, 9.811], [5.059, 6.475, 11.941], [0.892, 5.282, 6.993], [4.426, 1.811, 6.08], [4.299, 2.592, 7.504], [5.72, 2.302, 5.232], [7.413, 2.062, 23.307], [0.468, 3.1, 19.534], [2.16, 0.918, 23.727], [0.243, 8.543, 19.651], [3.913, 2.069, 23.307], [5.788, 9.795, 20.1], [9.294, 0.616, 17.851], [2.158, 6.172, 23.735], [0.41, 3.322, 21.728], [9.16, 8.612, 23.676], [9.086, 7.257, 20.012], [9.159, 9.81, 20.063], [3.773, 3.079, 19.629], [5.665, 0.918, 23.73], [4.115, 0.798, 14.815], [4.441, 3.288, 15.38], [2.166, 1.809, 19.582], [7.307, 3.212, 19.516], [8.015, 7.441, 17.734], [0.408, 5.847, 21.92], [3.908, 7.322, 23.305], [4.099, 8.554, 19.6], [9.161, 9.98, 22.198], [0.667, 3.583, 16.252], [7.489, 8.609, 19.553], [5.574, 4.605, 20.1], [9.202, 5.849, 18.606], [6.886, 2.251, 17.607], [9.158, 6.17, 23.738], [0.41, 2.065, 23.308], [5.662, 9.983, 22.202], [5.557, 2.021, 19.782], [5.66, 6.174, 23.734], [7.405, 4.769, 18.178], [5.923, 8.69, 15.414], [2.143, 4.342, 20.059], [7.413, 0.597, 21.91], [5.66, 3.36, 23.682], [9.161, 3.357, 23.69], [2.16, 9.986, 22.198], [2.157, 8.613, 23.67], [0.41, 8.573, 21.718], [7.411, 7.319, 23.307], [0.41, 0.6, 21.912], [9.16, 4.729, 22.215], [7.42, 3.32, 21.729], [5.657, 8.614, 23.676], [1.54, 5.425, 15.92], [3.911, 8.574, 21.718], [8.361, 8.466, 14.706], [1.794, 7.446, 16.664], [0.467, 7.104, 18.242], [5.84, 7.364, 19.513], [7.205, 7.244, 15.988], [0.092, 4.445, 18.016], [7.415, 8.569, 21.72], [3.909, 5.846, 21.922], [9.168, 4.494, 20.116], [3.914, 0.6, 21.914], [5.66, 4.734, 22.212], [2.162, 3.359, 23.682], [0.477, 1.987, 17.627], [7.5, 10.093, 18.084], [2.382, 9.368, 16.486], [0.409, 7.321, 23.304], [3.374, 7.224, 15.418], [5.112, 5.833, 18.428], [9.159, 0.913, 23.728], [3.46, 7.041, 18.363], [7.412, 5.846, 21.921], [2.158, 4.732, 22.211], [3.912, 3.322, 21.725], [9.044, 2.053, 19.347], [3.42, 4.272, 12.768], [9.93, 6.807, 13.109], [4.181, 9.849, 18.169], [7.778, 10.453, 12.709], [5.049, 2.573, 13.178], [4.353, 4.063, 17.947], [0.312, 9.909, 18.179], [2.035, 2.431, 15.413], [6.051, 3.743, 16.549], [2.173, 9.371, 19.928], [9.487, 3.411, 15.3], [9.539, 10.567, 15.853], [3.971, 9.162, 15.152], [2.239, 0.261, 18.09], [5.732, 0.631, 18.355], [7.254, 2.62, 11.688], [1.916, 5.353, 10.702], [6.686, 9.025, 13.444], [2.821, 5.646, 14.31]]}, "run_times": ["melt and quench of 2 cells with the learned potential PET-MAD, 64 runs (164 atoms): 1,986 to 5,424 s each on 4 vCPUs (AMD EPYC, Intel Xeon).", "r²SCAN relaxation, 128 runs (164 atoms): 110 to 802 s each on 16 vCPUs (AMD EPYC, Intel Xeon).", "HSE06 single point, 4 runs (164 atoms): 373 to 626 s each on 16 vCPUs (AMD EPYC, Intel Xeon)."]}